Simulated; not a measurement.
{"formula": "Bi2Te3", "space_group": "R-3m", "property": "the optical frequencies, with the atoms that move in each", "method": {"name": "lattice dynamics at Γ, starting from the crystal as relaxed in optB88-vdW", "program": "VASP 6.6.1", "run_in": "optB88-vdW", "as_run": ["VASP calculated the vibrations at Γ from displacements in optB88-vdW, for the relaxed crystal."], "in_general": "The harmonic frequencies at the zone centre of the primitive cell are calculated in the ground state's own method and magnetic order, for a metal or an insulator. They leave out the longitudinal shift, anharmonicity and the rest of the zone, so they can't show that a crystal is stable. Against 15 or more crystals' measurements, r²SCAN's and HSE06's highest frequency was typically 2 or 3% off, more if soft. Our DFT code gives the force constants, or VASP the forces on displaced atoms, from which our own scripts take them. The scripts impose the crystal's symmetry and the acoustic sum rule, and find the modes."}, "notes": ["VASP calculated the vibrations at Γ from displacements in optB88-vdW, for the relaxed crystal."], "structure": {"cell": {"a": 4.449, "c": 31.474}, "sites": [["Bi", "6c", 0, 0, 0.3988], ["Te", "3a", 0, 0, 0], ["Te", "6c", 0, 0, 0.213]], "relaxed_in": "optB88-vdW", "starting_structure": "a measured one from the Crystallography Open Database"}, "values": {"lowest_optical_vibration_at_Γ_in_cm⁻¹": 37, "highest_vibration_at_Γ_without_the_longitudinal_shift_in_cm⁻¹": 136}, "notes_on_the_results": {"notes": ["Optical vibrations at Γ in cm⁻¹, each with the element that has the largest share of its kinetic energy: 37 (×2, 71% Bi), 57 (54% Bi), 61 (×2, 57% Te), 97 (×2, 95% Te), 103 (93% Te), 105 (×2, 71% Te), 127 (59% Te), 136 (54% Te). In a polar crystal these are the transverse frequencies.", "Each element's frequency in cm⁻¹, if one of its atoms moved in every primitive cell, all in step, with the other atoms held, as a root mean square over sites and directions: Bi 71 and Te 88. The root mean square of all the frequencies at Γ, with the three acoustic ones as zero, is 81 cm⁻¹."]}, "run_times": {"this_calculation": ["VASP, optB88-vdW forces in one displaced cell for Γ phonons, 10 runs (5 atoms): from 90 s (338 k-points) to 9.0 min (968 k-points) on 16 vCPUs, summing to 41 min."]}}